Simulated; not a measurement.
{"formula": "Ti4SiC2As", "space_group": "P-6m2", "property": "relaxed structure and formation energy", "method": {"name": "r²SCAN", "program": "dft", "known_error": "On alloys and other crystals with few anions or none in our tests, it missed measured formation enthalpies by 0.05 eV per atom and volumes by 1.5% on average. Its competing phases and elements may have used any of our builds. Put on one zero, their energies agreed within 0.13 meV per atom in nine of ten, but about one magnetic run in fifty ended in another state."}, "notes": ["A learned potential took the relaxation's first steps, and DFT finished it. No distortion of lower symmetry was looked for, except any that an order of spins or orbitals brings, so the crystal may be unstable against one.", "The hull is built from a list of measured and predicted phases of these elements, in the same method. Most of those were relaxed by a learned potential and then loosely by DFT, which in a few left the potential's cell as it was.", "In our tests the cohesive energies of 22 transition metals missed by 0.4 eV per atom on average, and a compound carries its elements' errors in proportion.", "The states at the Fermi level are averaged over about 0.1 eV.", "A label such as Ti1 counts that element's sites, in the structure's order.", "Our list of phases has no other structure of this formula, so none was compared."], "structure": {"cell": {"a": 3.132, "c": 12.331}, "sites": [["Ti", "2g", 0, 0, 0.3483], ["Ti", "2h", "1/3", "2/3", 0.1619], ["Si", "1a", 0, 0, 0], ["C", "2i", "2/3", "1/3", 0.2553], ["As", "1d", "1/3", "2/3", 0.5]], "relaxed_in": "r²SCAN", "before_relaxation": {"source": "a calculated one from the Open Quantum Materials Database", "space_group": "P-6m2", "cell": {"a": 3.12, "c": 12.479}, "sites": [["Ti", "2g", 0, 0, 0.346], ["Ti", "2h", "1/3", "2/3", 0.1603], ["Si", "1a", 0, 0, 0], ["C", "2i", "2/3", "1/3", 0.2532], ["As", "1d", "1/3", "2/3", 0.5]]}}, "values": {"formation_energy_eV_per_atom": -0.925, "energy_above_hull_meV_per_atom": 36, "cohesive_energy_eV_per_atom": 6.11, "band_gap_eV": 0.0, "states_at_fermi_level_per_eV_per_atom": 0.35, "unenhanced_sommerfeld_coefficient_mJ_per_K2_per_mol_of_atoms": 0.83, "density_g_per_cm3": 5.05, "volume_Å3_per_atom": 13.09, "magnetic_order": "none", "dimensions_of_bonding": 3, "is_polar": false, "nearest_neighbours_Å": {"Ti–C": 2.14, "Ti–As": 2.6, "Ti–Si": 2.69}, "neighbours": {"Ti1": "3 C at 2.14 Å, 3 As at 2.60 Å and 9 Ti (3 at 2.92 and 6 at 3.13 Å) [TiC₃As₃ octahedron, angles 74 to 95°]", "Ti2": "3 C at 2.14 Å, 3 Si at 2.69 Å and 9 Ti (3 at 2.92 and 6 at 3.13 Å)", "Si": "6 Ti at 2.69 Å [distorted trigonal prism]", "C": "6 Ti at 2.14 Å", "As": "6 Ti at 2.60 Å"}, "shortest_distances_of_other_pairs_Å": {"Si–Si": 3.13}, "lowest_mixture_of_other_formulas": [{"formula": "Ti3SiC2", "space_group": "P6_3/mmc", "share_of_atoms": 0.75, "formation_energy_eV_per_atom": -0.928, "structure_is_from": "the Materials Project"}, {"formula": "TiAs", "space_group": "P6_3/mmc", "share_of_atoms": 0.25, "formation_energy_eV_per_atom": -1.06, "structure_is_from": "the Materials Project"}], "energy_above_that_mixture_meV_per_atom": 36}, "notes_on_the_results": {"notes": ["Through its 3 C and 3 As, Ti1 shares a face with 1 Ti, edges with 9 Ti, and corners with 9 Ti (Ti–C/As–Ti 139 to 180°). Through its 3 C, Ti2 shares edges with 3 Ti, and corners with 9 Ti (Ti–C–Ti 94 to 180°). That count leaves out Si.", "The formation energy is relative to ω-Ti (lower in r²SCAN than its usual form), diamond Si, graphite and black As (not its usual form).", "No lower state came from starting with parallel spins."]}, "run_times": {"relaxation_and_ground_state": ["The learned potential PET-MAD, first guess at the structure, which DFT may not use (8 atoms): 10 s on 4 vCPUs (Intel Xeon).", "r²SCAN single point, 5 runs (8 atoms): from 6 s (363 k-points, light settings) to 13 s (1,024 k-points) on 4 vCPUs (Intel Xeon), summing to 45 s.", "r²SCAN relaxation (8 atoms, 432 k-points, 5 steps): 11 s on 4 vCPUs (Intel Xeon).", "r²SCAN relaxation (8 atoms, 1,024 k-points, 5 steps): 6 s on 16 vCPUs (AMD EPYC).", "r²SCAN single point with band energies (8 atoms, 676 k-points, bands at 204 k-points): 18 s on 4 vCPUs (Intel Xeon).", "Together these used 7.2 vCPU-minutes."]}}